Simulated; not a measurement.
{"formula": "Sr2CuCl6", "space_group": "P2_1/c", "property": "magnetic ground state among collinear orders", "method": {"name": "r²SCAN+U+rVV10 (U = 3 eV on Cu)", "program": "dft", "known_error": "It can choose the wrong order, or give one to a crystal that really has none, and on three antiferromagnets of divalent Cu in our tests, r²SCAN with a U made the strongest coupling 1.3 to 1.9 times the measured one. Its competing phases and elements may have used any of our builds. Put on one zero, their energies agreed within 0.13 meV per atom in nine of ten, but about one magnetic run in fifty ended in another state."}, "notes": ["The moments are spins alone, and a site's is that within a sphere whose radius is about 0.4 of its atom's shortest bond.", "A label such as Cl1 counts that element's sites, in the structure's order.", "In our tests on five chlorides and bromides, the gap in r²SCAN with a U was up to 1.5 eV too narrow."], "caution": "Some of these results are doubtful; see the notes after them.", "structure": {"cell": {"a": 6.264, "b": 7.744, "c": 10.878, "beta": 123.92}, "sites": [["Sr", "4e", 0.2875, 0.1154, 0.7399], ["Cu", "2a", 0, 0, 0], ["Cl", "4e", 0.1415, 0.0215, 0.2434], ["Cl", "4e", 0.224, 0.6821, 0.0552], ["Cl", "4e", 0.3639, 0.1538, 0.0476]], "relaxed_in": "r²SCAN+U+rVV10 (U = 3 eV on Cu)", "starting_structure": "a calculated one from the Alexandria database"}, "values": {"magnetic_order": "ferromagnetic", "kind_of_order_is_decided_in_this_method": false, "net_moment_μB_per_formula_unit": 1.0, "magnetisation_T": 0.053, "site_moments_μB": {"Cu": 0.6, "Cl1": 0.08, "Cl3": 0.08}, "list_of_orders": [{"order": "parallel spins", "energy_meV_per_magnetic_atom": 0}, {"order": "spins opposed in all of the Cu–Cu pairs at 6.26 Å and all at 6.68 Å", "energy_meV_per_magnetic_atom": 0.1}, {"order": "spins opposed in none of the Cu–Cu pairs at 6.26 Å and half at 6.68 Å", "energy_meV_per_magnetic_atom": 0.1}, {"order": "spins opposed in all of the Cu–Cu pairs at 6.26 Å and none at 6.68 Å", "energy_meV_per_magnetic_atom": 0.2}]}, "ground_state": {"method": "r²SCAN+U+rVV10", "program": "dft", "energy_above_hull_meV_per_atom": 5}, "notes_on_the_results": {"notes": ["By their coarse meshes of k-points, the list's energies can be several meV off.", "The lowest orders that were compared lie within 1 meV per magnetic atom of each other, so in this method the crystal would order only below about 10 K, if at all, unless other pairs of spins couple more strongly.", "The magnetic order is undecided, since the lowest states are too close to rank with confidence. One of them has opposed spins and no net moment, and the values are for another.", "This is the lowest state found from seven collinear starts. The list's distances and energies, per Cu, are from rougher runs with fewer k-points, on the structure relaxed from parallel spins. With the full k-points, and relaxed only where that promised a gain, the best other state lies 0.1 meV per Cu higher. The list leaves out further states, from +0.2 up.", "The electrons with a U may settle in several states, and this is the lowest that a search found in this cell."]}}